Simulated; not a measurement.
{"fragment": "Cu(hfac)2", "formula": "CuC10H2O4F12", "abbreviations": {"hfac": "hexafluoroacetylacetonate, C5HO2F6"}, "face": "η₂-CuAl(001)", "about": "Part of a network of reactions for the thermal atomic layer deposition of CuAl on itself. The slab was cut from the crystal at rev-vdW-DF2's lattice (a = 12.064, b = 4.085, c = 6.914 Å), and is 11.3 Å thick, with its lowest 70% of atoms held and Al and Cu outermost. That cell is monoclinic, with β = 124.9°. In rev-vdW-DF2 it had the lowest surface energy of 43 endings of 6 low-index faces that aren't polar, each in its smallest cell, at chemical potentials midway between those of the film's equilibria with its two neighbouring solids. In rev-vdW-DF2's tests of this slab with Cl, CO and an adatom, a finer k-mesh than the energies' moved an energy of adsorption by up to 0.02 eV (1.6%), a wider cell (where the site was the same) by 0.01 eV (1.1%), and more held layers by 0.05 eV (3.6%), where the percentages are of those energies' mean size. The film is taken to be this form of the crystal, though it may grow in another, or be amorphous.", "method": "Plane-wave PAW DFT. rev-vdW-DF2 made the structures and vibrations, from starts that learned potentials proposed, and r²SCAN+rVV10, optB88-vdW and RPBE are single points on those structures. optB88-vdW is close kin to rev-vdW-DF2, so their agreement shows little, and RPBE has no dispersion, so it binds large fragments too weakly. A star marks what is adsorbed. Each fragment is alone in its cell on a clean face, where a film that grows is crowded and rough. Energies are electronic, with no zero-point energy unless they say so. The slab is Al72Cu66, with its lowest 96 atoms held, in a cell of 1.48 nm² by 30 Å, with a dipole correction. Its k-mesh is 2×2 shifted for structures and 3×3 shifted for energies, which are extrapolated from a Gaussian smearing of 0.2 eV. Each energy had a search for lower electronic states. rev-vdW-DF2's also tested for a magnet, and the other methods have spin only where it found one. Free molecules and solids were relaxed in rev-vdW-DF2 too, in cells and meshes of their own, and each method has one cutoff for them and the slab. Atoms count as bonded within 1.22 times the sum of their covalent radii plus 0.1 Å, and hollows of different stacking aren't told apart. Wavenumbers are with the slab held still, so by the reduced mass the stretch of a bond to one of its atoms is too low, by up to about half where that atom is much the lighter.", "search": "The learned potential PET-MAD relaxed 112 starts, which were made by bringing the free molecule down onto the face, so a form that lies behind a barrier isn't among them. It then tried 96 changes to the lowest. Another learned potential relaxed 144 more starts. DFT relaxed 4 of the proposed structures.", "known_errors": ["Against 9 binding energies of H, O and small molecules on Ru, Rh and Ir, derived from measurements, the mean absolute error was 0.33 eV (29% of the mean size) in rev-vdW-DF2, 0.49 (43%) in r²SCAN+rVV10, 0.33 (29%) in optB88-vdW and 0.29 (25%) in RPBE. In rev-vdW-DF2, all of them were too strong. RPBE's error is mostly that of NH₃ and two alkanes, which it binds too weakly or not at all. In rev-vdW-DF2, 7 differences between them of over 0.2 eV (0.61 on average) were 25% off, and 100% had the right sign. So rev-vdW-DF2 missed our pass mark (0.2 eV and 25%, with differences under 50% off and 85% right in sign). Trends between faces are barely tested. No measured case had a halogen, a precursor or a large ligand, or was on Mo or a compound.", "In all 26 whole reactions that were checked against tabulated enthalpies (of metal halides, carbonyls and RuO₄), all four methods put the way from the gaseous precursor to the film too far uphill, by a mean 1.6 to 1.9 eV a molecule (47% to 57% of the mean size). Their spread doesn't show this error, and how it's shared among the steps is unknown.", "A random 75 early fragments were searched again, about three times as hard and from another seed. In rev-vdW-DF2 that found a state over 0.1 eV lower (3% of a mean formation energy) in 6 of them, by at most 0.8 eV. The larger ones among them had had about 50 to 65 starts on PET-MAD, where later ones have 112."], "first_starts_that_became_something_else_on_PET-MAD": {"Cu(CF2C(O)CHC(CF3)O)(hfac)* + F*": 17, "Cu(hfac)* + hfac*": 13, "Cu(hfac)* + CF2C(O)CHC(CF3)O* + F*": 11, "Cu(CF2C(O)CHC(CF2)O)(hfac)* + 2 F*": 1, "others": 1}, "adsorption_energy_eV": {"reaction": "Cu(hfac)2(g) → Cu(hfac)2*", "unpaired_electrons_in_the_gas": 1, "rev-vdW-DF2": -5.24, "r²SCAN+rVV10": -5.44, "optB88-vdW": -5.73, "RPBE": -2.63, "range": "3.10 eV, 65% of their mean size (0.49 eV without RPBE)", "signs": "agree"}, "formation_energy_eV": {"reaction": "Cu(solid) + 4 H2O(g) + 10 CH4(g) + 12 HF(g) → Cu(hfac)2* + 29 H2(g)", "rev-vdW-DF2": 15.31, "r²SCAN+rVV10": 16.47, "optB88-vdW": 14.21, "RPBE": 21.02, "range": "6.81 eV, 41% of their mean size (2.26 eV without RPBE)", "signs": "agree"}, "desorption": {"about": "Whole, by detailed balance with an ideal gas, assuming that every collision sticks with no barrier, on 15 sites a nm². It may react sooner. The adsorbate's atoms vibrate harmonically on a rigid slab, with imaginary modes and those under 50 cm⁻¹ raised to that, which understates the entropy of what is loosely bound.", "°C": [200, 300, 400], "rev-vdW-DF2_zero_point_change_on_adsorbing_eV": -0.06, "free_energy_of_adsorption_at_10_Pa_eV": {"rev-vdW-DF2": [-3.73, -3.41, -3.1], "r²SCAN+rVV10": [-3.93, -3.62, -3.3], "optB88-vdW": [-4.21, -3.9, -3.59], "RPBE": [-1.12, -0.8, -0.49]}, "log10_rate_constant_per_s": {"rev-vdW-DF2": [-36.1, -26.5, -19.7], "r²SCAN+rVV10": [-38.3, -28.3, -21.3], "optB88-vdW": [-41.3, -30.7, -23.4], "RPBE": [-8.3, -3.5, -0.2], "range": [33.0, 27.2, 23.2], "range_without_RPBE": [5.2, 4.2, 3.7]}}, "in_rev-vdW-DF2": {"bonded": "Cu to 3 Al and 2 Cu; O to 1 Al (×3); C to 1 Al", "bonds_to_the_slab_Å": {"Cu1–Cu(s)": [2.44, 2.55], "Cu1–Al(s)": [2.48, 2.56, 2.81], "O7–Al(s)": [1.82], "O16–Al(s)": [1.82], "C20–Al(s)": [2.15], "O21–Al(s)": [1.78]}, "own_bonds_Å": {"Cu1–O2": 1.98, "O2–C3": 1.25, "C3–C4": 1.42, "C4–C6": 1.38, "C6–O7": 1.29, "C6–C8": 1.53, "C8–F9": 1.34, "C8–F10": 1.37, "C8–F11": 1.35, "C3–C12": 1.55, "C12–F13": 1.35, "C12–F14": 1.36, "C12–F15": 1.34, "Cu1–O16": 2.11, "O16–C17": 1.37, "C17–C18": 1.35, "C18–C20": 1.49, "C20–O21": 1.41, "C20–C22": 1.52, "C22–F23": 1.35, "C22–F24": 1.36, "C22–F25": 1.38, "C17–C26": 1.51, "C26–F27": 1.37, "C26–F28": 1.35, "C26–F29": 1.36}, "bader_charge_e": -3.1, "bader_charges_e": {"Cu1": 0.24, "O2": -1.1, "C3": 0.89, "C4": 0.0, "C6": 0.77, "O7": -1.35, "C8": 1.74, "F9": -0.62, "F10": -0.65, "F11": -0.62, "C12": 1.76, "F13": -0.62, "F14": -0.61, "F15": -0.62, "O16": -1.32, "C17": 0.53, "C18": -0.02, "C20": 0.07, "O21": -1.29, "C22": 1.68, "F23": -0.62, "F24": -0.64, "F25": -0.67, "C26": 1.71, "F27": -0.64, "F28": -0.63, "F29": -0.62}, "work_function_eV": {"clean": 4.1, "with_it": 4.93}, "d_band_centre_of_the_bonded_atoms_when_clean_eV": -3.66, "largest_move_of_a_slab_atom_Å": 0.53, "wavenumbers_cm-1": "17 21 27 29 33 36 44 47 56 61 68 77 82 94 105 123 125 130 140 156 161 182 207 211 229 239 244 262 272 293 300 311 321 346 348 371 397 447 454 461 475 486 497 503 509 550 551 579 600 616 631 652 680 687 710 723 734 785 786 819 848 870 928 950 997 1016 1030 1041 1066 1075 1084 1108 1131 1136 1138 1163 1174 1219 1247 1268 1320 1454 1533 1601 1622 3099 3140", "poses_and_their_eV_above_it_on_the_structures_mesh": [["Cu to 3 Al and 2 Cu; O to 1 Al (×3); C to 1 Al", 0.0], ["Cu to 3 Al and 2 Cu; O to 1 Al (×3)", 0.36]], "structure_Å": "Cu1 0.00 0.00 1.37; O2 -0.90 -0.29 3.11; C3 -0.40 -0.73 4.17; C4 0.61 -1.70 4.33; H5 0.99 -1.89 5.33; C6 1.18 -2.43 3.30; O7 0.87 -2.42 2.05; C8 2.25 -3.46 3.66; F9 2.81 -3.26 4.87; F10 3.26 -3.45 2.74; F11 1.70 -4.69 3.65; C12 -0.92 -0.05 5.47; F13 -0.93 -0.91 6.52; F14 -0.10 0.98 5.79; F15 -2.16 0.43 5.31; O16 1.95 0.62 1.92; C17 2.22 1.69 2.72; C18 1.57 2.87 2.77; H19 1.97 3.60 3.47; C20 0.35 3.29 2.03; O21 -0.47 2.21 1.65; C22 -0.47 4.20 2.94; F23 -0.90 3.60 4.07; F24 0.23 5.31 3.30; F25 -1.61 4.65 2.31; C26 3.38 1.41 3.64; F27 4.52 1.10 2.94; F28 3.69 2.44 4.45; F29 3.13 0.33 4.43; Cu(s) 0.26 -0.10 -1.17; Al(s) 0.30 -2.32 0.32; Al(s) -1.12 1.77 0.05; Cu(s) -1.84 -0.78 -0.04; Al(s) 2.46 0.65 0.16; Al(s) 1.03 4.36 0.29"}, "run_times": ["a search for a fragment's poses with the learned potential PET-MAD (167 atoms): 3,991 s on 16 vCPUs (AMD EPYC).", "relaxations with a learned potential, and not DFT (167 atoms): 84 s on one shared H100.", "rev-vdW-DF2 relaxation of a slab, 5 runs (138 to 167 atoms): 83 to 1,632 s each on 16 vCPUs (AMD EPYC, Intel Xeon).", "rev-vdW-DF2 single point on a slab, with a search for lower electronic states, 2 runs (138 atoms): 58 to 892 s each on 16 vCPUs (AMD EPYC, Intel Xeon).", "r²SCAN+rVV10 single point on a slab, with a search for lower electronic states, 2 runs (138 to 167 atoms): 311 to 517 s each on 16 vCPUs (AMD EPYC).", "optB88-vdW single point on a slab, with a search for lower electronic states, 2 runs (138 to 167 atoms): 157 to 238 s each on 16 vCPUs (Intel Xeon).", "RPBE single point on a slab, with a search for lower electronic states, 2 runs (138 to 167 atoms): 166 to 221 s each on 16 vCPUs (Intel Xeon).", "a run of the DFT code that needed more memory (167 atoms): 913 s on 16 vCPUs (AMD EPYC).", "rev-vdW-DF2 single point on a slab, with a search for lower electronic states (167 atoms): 347 s on 32 vCPUs (AMD EPYC).", "rev-vdW-DF2 force constants of an adsorbate by finite differences in the DFT code, 5 runs (167 atoms): 1,297 to 2,191 s each on 16 vCPUs (AMD EPYC, Intel Xeon)."]}